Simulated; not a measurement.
{"formula": "AgC2N5", "space_group": "P2_1/c", "property": "electric field gradients and quadrupole couplings", "method": {"name": "r²SCAN", "program": "dft", "known_error": "In our tests on 74 crystals, 83 quadrupole couplings of various elements lay typically 10% from the measured ones, and within 25% four times in five, though small ones can be far off."}, "notes": ["The gradients are for atoms at rest. Vzz is the tensor's principal value of largest size. A coupling is the size of eQVzz/h, for the isotope's tabulated quadrupole moment Q (Stone, IAEA, INDC(NDS)-0833, 2021). A site's number counts its element's sites in the structure's order.", "The remaining notes are on the crystal's structure and ground state.", "The gap in r²SCAN is typically 20 to 30% too narrow, by our tests."], "caution": "Some of these results are doubtful; see the notes after them.", "structure": {"cell": {"a": 7.888, "b": 7.632, "c": 9.709, "beta": 135.05}, "sites": [["Ag", "4e", 0.1037, 0.0438, 0.3641], ["C", "4e", 0.3767, 0.6837, 0.6521], ["C", "4e", 0.4588, 0.1835, 0.8642], ["N", "4e", 0.1072, 0.738, 0.1358], ["N", "4e", 0.1909, 0.607, 0.723], ["N", "4e", 0.2208, 0.6866, 0.089], ["N", "4e", 0.3605, 0.5545, 0.7356], ["N", "4e", 0.324, 0.1806, 0.8773]], "relaxed_in": "r²SCAN", "starting_structure": "a calculated one from the Materials Cloud three-dimensional crystals database, as copied in the data set Massive Atomic Diversity"}, "values": {"sites": {"Ag": {"Vzz_1e21_V_per_m2": 13.8, "asymmetry": 0.96}, "C1": {"Vzz_1e21_V_per_m2": 0.22, "asymmetry": 0.45}, "C2": {"Vzz_1e21_V_per_m2": -3.24, "asymmetry": 0.02}, "N1": {"Vzz_1e21_V_per_m2": -6.77, "asymmetry": 0.9, "Vzz_axis": "at 55° to its shortest bond (to N)", "isotope": "14N", "quadrupole_coupling_size_MHz": 3.34, "highest_NQR_line_MHz": 3.26}, "N2": {"Vzz_1e21_V_per_m2": -6.78, "asymmetry": 0.87, "Vzz_axis": "at 54° to its shortest bond (to N)", "isotope": "14N", "quadrupole_coupling_size_MHz": 3.35, "highest_NQR_line_MHz": 3.24}, "N3": {"Vzz_1e21_V_per_m2": -7.7, "asymmetry": 0.45, "Vzz_axis": "at 64° to its shortest bond (to N)", "isotope": "14N", "quadrupole_coupling_size_MHz": 3.81, "highest_NQR_line_MHz": 3.29}, "N4": {"Vzz_1e21_V_per_m2": -9.23, "asymmetry": 0.27, "Vzz_axis": "at 63° to its shortest bond (to N)", "isotope": "14N", "quadrupole_coupling_size_MHz": 4.56, "highest_NQR_line_MHz": 3.73}, "N5": {"Vzz_1e21_V_per_m2": -7.69, "asymmetry": 0.2, "Vzz_axis": "towards a neighbouring C", "isotope": "14N", "quadrupole_coupling_size_MHz": 3.8, "highest_NQR_line_MHz": 3.04}}}, "ground_state": {"method": "r²SCAN", "program": "dft", "energy_above_hull_meV_per_atom": 481, "magnetic_order": "none"}, "notes_on_the_results": {"notes": ["By Löwdin's projections, N3's p orbital along the axis of Vzz holds 1.53 electrons, and the two across it 1.12 each on average; N4's p orbital along the axis of Vzz holds 1.54 electrons, and the two across it 1.09 each on average; N5's p orbital along the axis of Vzz holds 1.49 electrons, and the two across it 1.12 each on average. These counts move charge from anions to cations, so they compare only between sites with like neighbours, and to about 0.03 electron. In our tests such counts followed large changes of a gradient, but not always those of about 10%.", "Where the asymmetry is near 1, Vzz's sign and axis say little.", "The remaining notes are on the crystal's structure and ground state.", "The crystal's relaxation moved far from the starting structure."]}, "run_times": {"this_property": ["r²SCAN single point with electric field gradients (32 atoms, 90 k-points): 8 s on 16 vCPUs (AMD EPYC).", "r²SCAN single point (32 atoms, 90 k-points): 20 s on 16 vCPUs (AMD EPYC).", "Together these used 7.5 vCPU-minutes."]}}